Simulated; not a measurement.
{"series": "Cu on Sn's site in different crystals", "what_changes": "the host, in order of its band gap", "about": "These values are gathered from the members' own records, and the series may have further members that aren't given here. A pair of members is compared in the methods that have both. The methods disagree on it if two put it in opposite orders, each by more than any stated margin, and it's otherwise too close to tell if one is within that margin. Signs are counted likewise. A percentage is null where the mean size is within the margin. Agreement between methods doesn't show that they're right.", "quantities": [{"quantity": "formation energy from the elements at 0 K, with the Fermi level in mid-gap, in eV", "methods_and_checks": ["The guest comes from its element at 0 K, and any atom that it replaces returns to its own, so no compound limits their chemical potentials. The Fermi level is in the middle of HSE06's gap, and each method has its own lowest charge there. The elements have r²SCAN's structures and magnetic orders in each method, but for weak moments and moves worth under 0.05 eV, and any change that r²SCAN found in a larger supercell is added in each. Unless it's noted otherwise, the r²SCAN and rev-vdW-DF2 values are VASP's, shifted by our DFT code's difference from it on single points in r²SCAN. The HSE06 value comes from the same code and supercells as its levels, with no dispersion forces. The rev-vdW-DF2 value comes from single points in VASP on r²SCAN's structures and spins, at each charge within 0.5 eV of the lowest in r²SCAN. HSE06's and rev-vdW-DF2's formation energies haven't been checked against measurements."], "members": [{"member": "SnO (P4/nmm)", "r²SCAN+rVV10": 1.55}, {"member": "SnO2 (P4_2/mnm)", "note": "It was also given starting structures that our other runs suggested, which other members may have lacked.", "r²SCAN": 5.82, "HSE06": 6.0, "rev-vdW-DF2": 5.68}]}]}